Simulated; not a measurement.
{"formula": "RbTlMn2Br8", "space_group": "P-3", "property": "Bader charges", "method": {"name": "r²SCAN+U+rVV10 (U = 1.7 eV on Mn), with Bader's analysis of the density", "program": "our DFT code", "known_error": "In our tests on over 100 crystals, our DFT code's and VASP's mean charges of an element differed by 0.01 e in the median, and by about 0.3 e at most, in perchlorates, where our DFT code's match a calculation with all the electrons."}, "notes": ["Sites are numbered by element in the order of the structure's list, and are given only where an element's atoms differ by 0.05 e or more.", "A Bader charge is not an oxidation state: in a salt it's usually smaller, and in an alloy it also counts how the atoms share the space.", "Our own script averages the atoms' charges, and gives any maximum of the density on a bond between two like atoms of a non-metal or metalloid to those atoms.", "The values leave out spin–orbit coupling.", "The remaining notes are on the crystal's structure and ground state.", "In our tests on five chlorides and bromides, the gap in r²SCAN with a U was up to 1.5 eV too narrow.", "r²SCAN+U+rVV10 can choose the wrong magnetic order, or give one to a crystal that really has none."], "structure": {"cell": {"a": 6.78, "c": 9.615}, "sites": [["Rb", "1a", 0, 0, 0], ["Tl", "1b", 0, 0, 0.5], ["Mn", "2d", "1/3", "2/3", 0.253], ["Br", "2d", "1/3", "2/3", 0.0001], ["Br", "6g", -0.0289, 0.3112, 0.3276]], "relaxed_in": "r²SCAN+U+rVV10 (U = 1.7 eV on Mn)", "starting_structure": "a calculated one from the Alexandria database"}, "values": {"mean_charges_e": {"Rb": 0.89, "Tl": 1.15, "Mn": 1.3, "Br": -0.58}, "charges_of_unlike_sites_e": {"Br1": -0.69, "Br2": -0.54}, "mean_basin_volumes_Å3": {"Rb": 31.7, "Tl": 19.6, "Mn": 15.1, "Br": 37.7}}, "ground_state": {"method": "r²SCAN+U+rVV10", "program": "our DFT code", "energy_above_hull_meV_per_atom": 73, "magnetic_order": "antiferromagnetic"}, "run_times": {"this_property": ["Our DFT code, r²SCAN+U+rVV10 single point with Bader charges (24 atoms, 72 k-points, spin-polarised): 72 s on 16 vCPUs (Intel Xeon)."]}}